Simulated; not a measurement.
{"formula": "Cd2ZnSe2S", "space_group": "Cmc2_1", "property": "point defect", "of": {"defect": "Cd vacancy"}, "method": {"name": "r²SCAN+rVV10 supercell at one k-point, searched from several starting structures in PBEsol, corrected for its size, and set against HSE06's band edges", "program": "VASP 6.6.1, with our DFT code for the band edges and the permittivity, and pydefect 0.10.1 for the correction", "known_error": "This sort of defect wasn't checked systematically, but donors' levels deeper than 0.1 eV were 0.4 eV from measured ones on average, and anion vacancies' 0.6 eV, and localised holes were up to 0.8 eV too deep; formation energies were 0.5 eV off for Schottky and Frenkel pairs, nearly all in halides, and a like calculation of neutral oxygen vacancies was 0.8 eV off."}, "notes": ["Charges from +4 to −2 were calculated, in a supercell of 48 atoms whose images lie 9.8 Å apart. There, at one mean-value k-point, away from Γ, VASP relaxed 45 defect structures with PBEsol, and then, with r²SCAN+rVV10, the best at each charge that the defect held. A relaxation stops, often at its first step in the second functional, once it is predicted to gain under 4 meV more in the first or 8 meV in the second, and that gain is counted. One that runs out of steps may have up to 50 meV left. The size correction (after Kumagai and Oba) uses a static permittivity of 9.2 to 9.8 by axis.", "At a charge of 0 or above, the vacancy's holes can bond the anions around it in many ways. So further starting structures brought those anions together, or moved one towards the empty site. The most promising new structures, if any, were also relaxed in r²SCAN+rVV10, and count where it finds them clearly lower. A still lower one isn't ruled out.", "The remaining notes are on the crystal's structure and ground state.", "The gap in r²SCAN+rVV10 is typically 20 to 30% too narrow, by our tests."], "caution": "Some of these results are doubtful; see the notes after them.", "structure": {"cell": {"a": 12.505, "b": 7.166, "c": 6.708}, "sites": [["Cd", "8b", 0.1588, 0.1754, 0], ["Zn", "4a", 0, 0.3515, 0.4833], ["Se", "8b", 0.1557, 0.1793, 0.6059], ["S", "4a", 0, 0.3563, 0.1348]], "relaxed_in": "r²SCAN+rVV10", "starting_structure": "a calculated one from the Alexandria database"}, "values": {"host_band_gap_eV": 2.03, "stable_charges": [2, 0, -1, -2], "further_charges_may_be_stable": true, "transition_levels": [{"charges": "+2/0", "above_valence_band_eV": 0.44, "below_conduction_band_eV": 1.59}, {"charges": "0/-1", "above_valence_band_eV": null, "below_conduction_band_eV": null}, {"charges": "-1/-2", "above_valence_band_eV": 0.99, "below_conduction_band_eV": 1.03, "kind": "hole localised at the defect"}], "formation_energy_with_fermi_level_at_valence_band_top_eV": {"+2": 1.38, "0": 2.26, "-1": 2.7, "-2": 3.7}, "formation_energy_with_fermi_level_in_mid_gap_eV": 1.67, "growth_for_these_energies": {"favours_the_defect": "most", "chemical_potentials_from_elements_at_0_K_eV": {"Cd": -1.45}, "in_equilibrium_with": ["the phases into which the crystal would decompose, in its place", "elemental Se", "solid CdSe from the Materials Project"]}, "opposite_growth": {"chemical_potentials_from_elements_at_0_K_eV": {"Cd": 0.0}, "in_equilibrium_with": ["the phases into which the crystal would decompose, in its place", "elemental Cd"], "adds_to_formation_energy_eV": 1.45}, "unpaired_electrons": {"+2": 0, "0": 0, "-1": 1, "-2": 0}, "capture_of_a_carrier": {"charge_before": -1, "captures": "electron", "zero_phonon_line_eV": 1.03, "relaxation_energy_eV": 0.45, "mean_phonon_energy_meV": 17, "huang_rhys_factor": 27.1, "classical_barrier_to_nonradiative_capture_eV": 0.18, "emission_peak_if_radiative_eV": 0.58, "emission_width_at_300_K_eV": 0.37}}, "ground_state": {"method": "r²SCAN+rVV10", "program": "our DFT code", "energy_above_hull_meV_per_atom": 22, "magnetic_order": "none"}, "notes_on_the_results": {"notes": ["Aligned by the mean electrostatic potential, HSE06's valence-band top lies 0.32 eV below r²SCAN+rVV10's, and its conduction-band bottom 0.25 eV above r²SCAN+rVV10's, whose gap is 1.46 eV with the supercell's settings. Unless it is said below, a deep level stays put while those edges move, so its depth changes by that edge's shift.", "The level (+2/0) takes more than one electron at once, and there the charge +1 lies at most 0.44 eV higher (which is what a free hole adds to the charge of 0), so the size of any negative U isn't known. The level (0/−1) isn't settled, since if the localised hole comes out too deep, it comes out too near the valence band. The crossing (0/−2) doesn't depend on that, and lies 0.72 eV above the valence-band top. At the level (−1/−2) the hole is localised on a single Se (one with 2 Cd and 1 Zn neighbours). Its energy is taken from the orbital that it empties, in the distorted cell with that orbital filled, since r²SCAN would spread it out, and moves with the valence-band top from r²SCAN to HSE06.", "At a charge of −2, its nearest S (at first 2.54 Å away) moves about 0.1 Å inwards, and its 3 nearest Se (at first 2.64 Å away) move about 0.25 Å inwards. At a charge of 0, one Se atom nearby moves 1.1 Å towards the site, and then has 1 Se at 2.41 Å and 2 Cd at 2.69 to 2.72 Å, while one other Se atom moves 0.8 Å towards the site. At a charge of +2, one Se atom nearby moves 3.2 Å, into the empty site, and then has 2 Se at 2.50 to 2.54 Å and 1 S at 2.58 Å. At a charge of −1 the defect has the localised hole. 65% of its orbital is on one Se. The Se's bond to Zn, of 2.39 Å, lengthens by 0.09 Å, and its 2 bonds to Cd, of 2.60 Å, lengthen by 0.09 Å. The Se moves 0.38 Å relative to those neighbours.", "These energies put the crystal 22 meV per atom above its competing phases of other formulas, which is within the functional's error, so it is taken as level with them, which narrows the chemical potentials' range or fixes them.", "At a charge of −1 the defect can capture an electron from the conduction-band bottom, which frees 1.03 eV. The atoms then move, by 5.7 amu^½ Å in mass-weighted distance, and give 0.45 eV to phonons, so the emission peaks at 0.58 eV. Of that relaxation, 0.10 eV is the correction for the cell's size, mostly for the ions' polarisation beyond it. The motion and its forces are only those within the cell. By the forces that set off that motion, the phonons' mean energy is 17 meV, and so the Huang–Rhys factor is 27. That makes the band 0.21 eV wide at half its height in the cold, and 0.37 eV at 300 K. The two states' parabolas cross 0.18 eV up, which is the classical barrier to capture without light. Any error in HSE06's gap passes into these energies. Stiff modes rule the phonons' mean energy, so the Huang–Rhys factor is a lower bound. In our tests in GaN, this method's emission peaks were 0.15 to 0.9 eV too low.", "These numbers aren't settled, and are only for information. Counted from the valence-band top, the runs put the level (0/−1) at 0.44 eV.", "With the Fermi level less than 0.18 eV below the conduction-band bottom its energy is below zero, so it would form until it had pushed the Fermi level back.", "The charge −1 is stable by only 0.27 eV, which is within this method's error, so it may not be stable at all. At a charge of +2 it has in effect become Se on Cd's site beside a vacancy of Se. No barrier to that change was calculated, so a plain vacancy may persist, with other levels. Only the nearest neighbours are listed, so longer bonds may be left out."]}, "run_times": {"this_property": ["Our DFT code, r²SCAN single point, 2 runs (12 atoms): 9 s (36 k-points) and 20 s (128 k-points) on 4 vCPUs (AMD EPYC).", "Our DFT code, r²SCAN single point with band energies, 3 runs (12 atoms, 36 k-points): from 10 s (bands at 4 k-points) to 27 s (bands at 57 k-points) on 4 vCPUs (AMD EPYC), summing to 47 s.", "Our DFT code, HSE06 single point (12 atoms, 36 k-points): 69 s on 16 vCPUs (AMD EPYC).", "Our DFT code, r²SCAN single point with band energies (12 atoms, 64 k-points, bands at 4 k-points): 20 s on 4 vCPUs (AMD EPYC).", "Our DFT code, r²SCAN DFPT Γ-point phonons, permittivity and Born charges with their ground state (12 atoms, 72 k-points, 6×6×6 k-mesh for the density and further k-points of its own for the field's response): 2.7 min on 16 vCPUs (AMD EPYC).", "pydefect, finite-size charge corrections, 48 runs: 2 to 4 s each on 4 vCPUs, summing to 1.8 min.", "Its runs, timed or not, include those on the perfect crystal, and any on an element, but not those behind its hull of competing phases."]}}